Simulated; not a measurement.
{"material": "amorphous Sn₇₆In₂₄ oxide", "nominal_atomic_percent": {"In": 8.33, "O": 65.28, "Sn": 26.39}, "how_its_cells_were_made": "The learned potential PET-MAD-S 1.6 cooled 6 melts of about 98 atoms (starting temperature 3400 to 4000 K) at 75 to 88 K/ps, with its pressure corrected to DFT's, to 45% of their starting temperature, and then to 300 K in a few ps. VASP, in r²SCAN+rVV10 without spin, then relaxed each glass's atoms and volume at 0 K. Springs kept the hot anions from pairing. So fast a quench leaves more disorder than a real glass has, and the composition may really crystallise or unmix.", "cell": "Number 4 of 6. One cell's values scatter about the glass's.", "atoms_in_the_cell": {"In": 8, "O": 64, "Sn": 26}, "structure": {"method": "A learned potential's quench, last relaxed in r²SCAN+rVV10 by our DFT code.", "cubic_cell_side_angstrom": 10.648, "positions_angstrom": {"In": [[5.2, 6.17, 0.18], [3.83, 3.84, 5.41], [0.87, 0.28, 0.25], [3.23, 6.59, 7.75], [8.37, 2.89, 0.17], [3.04, 4.17, 1.97], [7.76, 9.87, 10.25], [4.24, 10.1, 9.78]], "O": [[4.34, 5.39, 9.01], [1.8, 3.85, 8.83], [5.79, 8.99, 0.07], [7.49, 10.0, 1.82], [1.87, 5.51, 3.08], [4.05, 3.04, 3.46], [1.32, 3.22, 4.21], [10.04, 10.02, 1.45], [1.13, 6.28, 8.37], [1.17, 3.67, 1.13], [9.56, 1.98, 4.37], [7.86, 4.79, 0.95], [6.78, 3.42, 9.49], [7.12, 3.63, 3.59], [5.09, 5.28, 6.41], [3.51, 8.12, 9.3], [3.16, 9.09, 4.13], [2.34, 2.69, 6.6], [2.41, 5.3, 6.17], [2.75, 9.97, 0.74], [4.74, 4.17, 0.83], [4.68, 0.26, 2.67], [2.55, 5.91, 0.36], [9.51, 9.66, 8.8], [5.28, 10.44, 6.08], [9.36, 1.87, 1.72], [7.21, 0.82, 4.14], [10.52, 0.25, 6.41], [6.0, 8.58, 4.08], [4.1, 7.87, 6.35], [6.74, 6.14, 9.31], [10.35, 6.21, 0.51], [5.93, 0.68, 9.32], [6.45, 2.02, 1.29], [3.46, 1.68, 10.29], [5.79, 2.52, 5.57], [7.44, 6.13, 4.64], [1.37, 8.04, 2.06], [1.57, 1.39, 2.0], [4.28, 6.04, 3.99], [0.73, 8.55, 10.16], [7.91, 2.17, 7.18], [1.53, 8.91, 6.85], [8.47, 7.92, 0.17], [6.44, 6.8, 1.88], [4.75, 2.77, 8.07], [9.71, 8.06, 6.42], [10.4, 2.82, 6.86], [7.6, 10.45, 7.19], [8.65, 1.12, 9.81], [10.11, 5.36, 5.79], [8.88, 9.48, 4.4], [9.22, 6.68, 8.35], [0.61, 10.56, 3.86], [1.07, 7.48, 4.6], [4.03, 7.72, 1.75], [0.81, 1.16, 9.05], [9.64, 4.47, 3.12], [2.69, 0.72, 5.07], [6.91, 7.8, 6.49], [9.36, 7.03, 2.95], [9.7, 4.23, 9.67], [7.67, 4.65, 6.85], [3.4, 0.18, 7.94]], "Sn": [[0.11, 5.88, 3.95], [7.9, 3.04, 5.38], [2.48, 7.94, 0.35], [8.47, 6.47, 6.48], [3.35, 9.75, 6.19], [0.84, 1.71, 5.44], [2.62, 2.01, 8.47], [8.57, 5.99, 10.1], [2.68, 0.1, 3.05], [2.79, 7.27, 3.43], [8.9, 0.29, 2.98], [10.11, 8.04, 1.32], [5.27, 2.49, 10.39], [5.98, 4.64, 8.1], [7.78, 5.52, 2.77], [5.85, 8.83, 2.09], [0.14, 2.85, 2.66], [6.03, 1.25, 7.32], [9.44, 0.9, 7.97], [0.05, 8.15, 8.25], [5.56, 6.89, 5.24], [0.14, 9.19, 5.24], [5.77, 1.97, 3.23], [0.92, 4.95, 10.25], [7.11, 9.65, 5.45], [0.87, 4.47, 7.09]]}}, "density": {"method": "The volume that VASP's r²SCAN+rVV10 gave after the learned potential's quench.", "known_error": "It was 4% from the measured density (root mean square) in 45 oxide glasses and dense films.", "g_per_cm3": 6.92}, "thermal_conductivity": {"method": "Calculated by the harmonic theory of Allen and Feldman, in r²SCAN+rVV10 without spin, by our plane-wave PAW DFT code. That relaxed the cell's atoms again at its volume, to 0.003 eV/Å, and found its force constants by perturbation theory, at 500 eV and Γ. They were interpolated to 4×4×4 wavevectors, with the long-ranged forces of the Born charges. A mode's diffusivity sums its couplings to the others by the heat flux, and we gave that sum's delta function a Gaussian's standard deviation of 1.1 meV, which is four spacings of the lower half of the modes. The modes have Bose–Einstein statistics, and the structure is frozen at every temperature. Anharmonicity, the long free paths of sound waves, any electrons' heat and a film's interfaces are left out.", "known_error": "It usually reads low, and it failed its check on films. For about 55 bulk oxide glasses at room temperature, it gave a median 0.8 of the measured value, and 0.65 to 1.1 for eight in ten. About a quarter of those were measured as diffusivities, which we multiplied by our own heat capacities. For 19 oxide and nitride films the median was 0.8 too, but that range was 0.5 to 1.6, and it predicted the changes between one laboratory's films no better than assuming none. In–Zn and In–Ga–Zn oxides read 0.45 to 0.75, and no oxide of Hf or Zr could be checked. Other temperatures are nearly unchecked, and the cold values can be much lower still, as Si₃N₄'s was at 100 K.", "at_300_k_w_per_m_k": 0.875, "along_x_y_and_z_at_300_k_w_per_m_k": [0.898, 0.878, 0.849], "by_temperature_w_per_m_k": {"100 K": 0.464, "150 K": 0.625, "200 K": 0.739, "250 K": 0.819, "300 K": 0.875, "400 K": 0.944, "500 K": 0.982, "600 K": 1.0}}, "dielectric_response": {"method": "Perturbation theory in r²SCAN+rVV10 by our DFT code, on a shifted 2×2×2 mesh, with the ions' part from the harmonic modes at Γ. One soft mode can dominate that part in a cell.", "known_error": "These weren't themselves checked against measurements. In 356 oxide cells both constants were a median 2% above those of a method in VASP, whose static constant erred by about 25% against measured oxides. That one was 1.6 to 1.8 times too high for five of nine films with much La or Zr, and only 0.4 to 0.6 of the four highest measured constants, those of Nb₂O₅, SrTa₂O₆, LaLuO₃ and a bismuth borate.", "electronic_dielectric_constant": 4.56, "static_dielectric_constant": 20.5, "mean_born_charges_e": {"In": 3.51, "O": -2.13, "Sn": 4.17}}, "run_times": ["r²SCAN+rVV10 relaxation, perturbation theory with a field and Allen–Feldman sums in our DFT code (98 atoms): 579 s on 16 vCPUs (AMD EPYC)."]}